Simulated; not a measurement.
{"formula": "Sr2Pd9Sn4", "space_group": "P-3m1", "property": "Bader charges", "method": {"name": "r²SCAN, with Bader's analysis of the density", "program": "our DFT code", "known_error": "In our tests on over 100 crystals, our DFT code's and VASP's mean charges of an element differed by 0.01 e in the median, and by about 0.3 e at most, in perchlorates, where our DFT code's match a calculation with all the electrons."}, "notes": ["Sites are numbered by element in the order of the structure's list, and are given only where an element's atoms differ by 0.05 e or more.", "A Bader charge is not an oxidation state: in a salt it's usually smaller, and in an alloy it also counts how the atoms share the space.", "Our own script averages the atoms' charges, and gives any maximum of the density on a bond between two like atoms of a non-metal or metalloid to those atoms.", "Electrons between the atoms, as in an electride, count as an atom's unless the density has a maximum there.", "The values leave out spin–orbit coupling."], "values": {"mean_charges_e": {"Sr": 1.4, "Pd": -0.53, "Sn": 0.49}, "charges_of_unlike_sites_e": {"Pd1": -0.18, "Pd2": -0.73, "Pd3": -0.73, "Pd4": -0.42, "Pd5": -0.42, "Sn1": 0.46, "Sn2": 0.52}, "mean_basin_volumes_Å3": {"Sr": 19.3, "Pd": 20.7, "Sn": 20.5}}, "structure": {"cell": {"a": 4.517, "c": 17.334}, "sites": [["Sr", "2d", "1/3", "2/3", 0.256], ["Pd", "1a", 0, 0, 0], ["Pd", "2c", 0, 0, 0.1534], ["Pd", "2c", 0, 0, 0.3741], ["Pd", "2d", "1/3", "2/3", 0.0611], ["Pd", "2d", "1/3", "2/3", 0.4485], ["Sn", "2d", "1/3", "2/3", 0.6001], ["Sn", "2d", "1/3", "2/3", 0.8984]], "relaxed_in": "r²SCAN", "starting_structure": "a calculated one from the Alexandria database"}, "ground_state": {"method": "r²SCAN", "program": "our DFT code", "energy_above_hull_meV_per_atom": 87, "magnetic_order": "none"}, "run_times": {"this_property": ["Our DFT code, r²SCAN single point with Bader charges (15 atoms, 363 k-points): 20 s on 16 vCPUs (Intel Xeon)."]}}